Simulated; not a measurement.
{"formula": "AgVO3·H2O", "space_group": "Pnma", "property": "point defect", "of": {"defect": "Sr on Ag's site"}, "method": {"name": "HSE06 supercell at one k-point, with the atoms held where r²SCAN+rVV10 left them after a search in PBEsol, and corrected for its size", "program": "VASP 6.6.1, with our DFT code for the band gap and the permittivities, and pydefect 0.10.1 for the correction"}, "notes": ["The remaining notes are on the crystal's structure and ground state.", "r²SCAN+rVV10 puts Cu's and Ag's filled d levels too high, so such a compound's gap is typically 0.8 to 1.5 eV too narrow, and can close."], "caution": "Some of these results are doubtful; see the notes after them.", "values": {"stable_charges": null, "transition_levels": null}, "structure": {"cell": {"a": 6.565, "b": 3.69, "c": 15.382}, "sites": [["Ag", "4c", 0.0861, 0.25, 0.0941], ["V", "4c", 0.3804, 0.25, 0.9387], ["O", "4c", 0.0842, 0.25, 0.4685], ["O", "4c", 0.1243, 0.25, 0.9453], ["O", "4c", 0.1995, 0.25, 0.2282], ["O", "4c", 0.4513, 0.25, 0.8372], ["H", "8d", 0.1427, 0.0449, 0.2608]], "relaxed_in": "r²SCAN+rVV10", "starting_structure": "a measured one from the Crystallography Open Database"}, "ground_state": {"method": "r²SCAN+rVV10", "program": "our DFT code", "energy_above_hull_meV_per_atom": 57, "magnetic_order": "none"}, "notes_on_the_results": {"notes": ["Charges from +1 to −1 were calculated, in a supercell of 128 atoms whose images lie 9.9 Å apart. There, at one mean-value k-point, away from Γ, VASP relaxed ten defect structures with PBEsol, and then, with r²SCAN+rVV10, the best at each charge that the defect held. A relaxation stops, often at its first step in the second functional, once it is predicted to gain under 4 meV more in the first or 8 meV in the second, and that gain is counted. One that runs out of steps may have up to 50 meV left. The size correction (after Kumagai and Oba) uses a static permittivity taken as 6.3 to 14.6 by axis. In our DFT code's perturbation theory with r²SCAN a polar vibration is too near zero in frequency to fix the permittivity, and that vibration is taken as real and very soft.", "VASP then ran HSE06 on three of the defect's structures and on the perfect cell, with the atoms held. Those are the states that were stable in r²SCAN or might become so, and the hybrid hasn't tested any other charge. The valence-band top is the perfect cell's highest level, moved by r²SCAN's step from its k-point to the true top, and the gap of 3.3 eV is HSE06's by our DFT code.", "Its levels in HSE06 aren't settled, since not every run finished soundly.", "Counting from the valence-band top, the study from r²SCAN+rVV10's energies, in the same gap, has (+1/0) at 2.25 eV; (0/−1) at 2.84 eV.", "These further numbers aren't settled. By HSE06's own states, at +1 and 0, (+1/0) lies 1.04 eV below the conduction-band bottom.", "The remaining notes are on the crystal's structure and ground state.", "The crystal's relaxation moved far from the starting structure.", "Its volume ends 9% smaller and its cell's a ends 8% shorter than in the measured structure from which it began. The calculation leaves out thermal and zero-point expansion."], "on_the_method": {"known_error": "Twenty donors' levels were 0.13 eV from measured ones on average, but the eight deeper than 0.1 eV were 0.3 off and the worst 1.2."}}, "run_times": {"this_property": ["Our DFT code, r²SCAN single point (32 atoms, 24 k-points): 12 s on 4 vCPUs (AMD EPYC).", "Our DFT code, r²SCAN single point (32 atoms, 108 k-points): 17 s on 16 vCPUs (AMD EPYC).", "Our DFT code, r²SCAN single point with band energies, 3 runs (32 atoms, 24 k-points): from 10 s (bands at 25 k-points) to 14 s (bands at 36 k-points) on 16 vCPUs (AMD EPYC), summing to 38 s.", "Our DFT code, HSE06 single point with band energies (32 atoms, 24 k-points, bands at 3 k-points): 2.7 min on 16 vCPUs (AMD EPYC).", "Our DFT code, r²SCAN single point with band energies (32 atoms, 64 k-points, bands at 4 k-points): 9 s on 16 vCPUs (AMD EPYC).", "Our DFT code, r²SCAN DFPT Γ-point phonons, permittivity and Born charges with their ground state (32 atoms, 40 k-points, further k-points of its own for the field's response): 76 s on 16 vCPUs (AMD EPYC).", "pydefect, finite-size charge corrections, 11 runs: 2 to 3 s each on 4 vCPUs (AMD EPYC), summing to 30 s.", "Its runs, timed or not, include those on the perfect crystal, and the semilocal search for the defect's structures."]}}